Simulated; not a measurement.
{"formula": "Mn2Co2NiRhGa2", "space_group": "P-4m2", "property": "magnetocrystalline anisotropy and orbital moments", "method": {"name": "r²SCAN with spin–orbit coupling, in the projected form, by second variation, summed by tetrahedra, without the spins' canting", "program": "dft", "known_error": "On 20 ferromagnetic metals in our tests, given their measured structures and orders, it had the measured easy direction for 16 and the anisotropy constant within a factor of two for 10, but another order can reverse its sign. r²SCAN has no unique form for spins that can tilt. On 60 random magnets with small cells, in the DFT code but with smearing, older PAW data and coarser k-meshes, the spin–orbit part in its multicollinear form, which we trust less, differed from the projected form's by a median of 21%, and had the other sign for 6."}, "notes": ["The anisotropy field is 2K/M, the magnetic hardness is √(K/μ₀M²), and the bound on the energy product is for a coercivity as large as that field.", "The anisotropy is for 0 K, and includes the dipolar energy. We haven't tested the orbital moments against measurements.", "An element's sites are numbered as they come in the structure.", "The remaining notes are on the crystal's structure and ground state.", "r²SCAN puts the magnetic metals Cr, Fe and Co too low in energy beside many of their compounds, so one that has been made can seem unstable, most of all where that element is among its competing phases.", "r²SCAN can give a metal moments that are too large, or that the real one lacks, and can choose the wrong order."], "structure": {"cell": {"a": 4.105, "c": 5.828}, "sites": [["Mn", "2g", 0, 0.5, 0.2428], ["Co", "1a", 0, 0, 0], ["Co", "1c", 0.5, 0.5, 0.5], ["Ni", "1b", 0.5, 0.5, 0], ["Rh", "1d", 0, 0, 0.5], ["Ga", "2g", 0, 0.5, 0.7564]], "relaxed_in": "r²SCAN", "starting_structure": "a calculated one from the Open Quantum Materials Database"}, "values": {"anisotropy_constant_MJ_per_m3": 0.094, "anisotropy_energy_meV_per_magnetic_atom": 0.011, "easy_axis": "c", "direction_is_clear_of_the_k_point_error": true, "anisotropy_field_T": 0.21, "magnetic_hardness_parameter": 0.31, "bound_on_the_energy_product_kJ_per_m3": 152, "spin_magnetisation_T": 1.12, "orbital_moments_μB": {"spins along c": {"Mn": 0.018, "Co1": 0.037, "Co2": 0.034, "Ni": 0.02, "Rh": -0.015}, "spins along a": {"Mn": 0.018, "Co1": 0.036, "Co2": 0.038, "Ni": 0.02, "Rh": -0.015}}}, "ground_state": {"method": "r²SCAN", "program": "dft", "energy_above_hull_meV_per_atom": 25, "magnetic_order": "ferromagnetic"}, "notes_on_the_results": {"notes": ["Spin–orbit coupling is added to the collinear state by second variation. In r²SCAN the spin moments within atomic spheres are Mn 3.39, Co1 1.27, Co2 1.22, Ni 0.52, Rh 0.16, Ga −0.07 μB. The magnetic atoms are taken to be those of Mn, Co1, Co2 and Ni.", "The easy axis is c. Spins at right angles to it, along a, cost 0.0115 meV per magnetic atom more, so K = 0.094 MJ/m³, to within about 0.024 from the k-points and how they are summed.", "In meV per magnetic atom, the energy along a less that along c is made of +0.0104 from spin–orbit coupling in second variation with smearing, +0.0014 from removing the smearing and −0.0003 from the dipolar fields between the atoms (without a sample's shape). Half the change in each element's spin–orbit energy is Mn −0.0003, Co +0.0080, Ni −0.0106, Rh +0.0139, Ga −0.0022. That splits what two elements cause together equally between them, and would add up to the first part if second order were exact.", "Orbital moments are means over a site's atoms, projected on orthogonalised (Löwdin) atomic orbitals, in second variation, and positive where parallel to the atom's spin.", "The dipolar part is summed over the spin density of the run without spin–orbit coupling. It leaves out each atom's field on itself, taking an atom to be all the points that lie nearest to it.", "In its projected form, r²SCAN sees the spin density only along the direction that is being tested, so a tilt of the spins away from that direction has no exchange field. Symmetry lets the spins cant when they lie along some of these directions. The projected form leaves out the energy of that canting, which can exceed the whole anisotropy, and reverse its sign.", "The finest k-mesh has 15,309 points. The directions' energies are summed on it by tetrahedra, which have no smearing but converge more slowly with the k-mesh. The density, the spin and orbital moments and the elements' shares have a Gaussian smearing of 0.1 eV. The PAW data and the cutoff, of 561 eV, are the defaults of the DFT code."]}, "run_times": {"this_property": ["r²SCAN single point (8 atoms, 567 k-points, spin-polarised): 79 s on 4 vCPUs (Intel Xeon).", "NumPy and SciPy, dipolar sum over the spin density: 8 s on 4 vCPUs (Intel Xeon).", "r²SCAN single point with force-theorem magnetic anisotropy, continued from the converged state, 2 runs (8 atoms, 567 k-points, spin-polarised): 12 min (4,536-point k-mesh for the non-self-consistent bands) and 29 min (15,309-point k-mesh for the non-self-consistent bands) on 4 vCPUs (Intel Xeon).", "Together these used 2.8 vCPU-hours."]}}